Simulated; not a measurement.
{"formula": "K3IBrCl", "space_group": "P2_1/m", "property": "orbital make-up of the electronic states", "method": {"name": "r²SCAN+rVV10, with Löwdin's projections of the states", "program": "our DFT code", "known_error": "In our tests on 61 crystals, our DFT code and VASP agreed within 0.05 eV on a centre and 1 point on a share nine times in ten, but another choice of orbitals often changes a share by 10 to 60% of itself, and typically moves a centre by 0.1 eV, or by 0.3 for an early metal's d and 0.7 for a metal's p."}, "notes": ["Our DFT code projects the states on free atoms' orbitals, made orthogonal by Löwdin's method, and our own script averages over energy, so counts and shares are approximate.", "A shell's centre is the mean energy of the middle 80% of its filled states, over all its element's atoms, and its marks are the means around their 10% and 90% points. Its count includes its share of the bonds, so a formally empty shell has one too.", "Energies are from the valence-band top, and states are counted down to −17 eV. A shell may have gaps between its marks, so its centre is a mean and needn't be a level. Weight in a distant band can pull a mark far out, and the centre too.", "The shares of the highest filled and the lowest empty state are means over any states that are degenerate with them. Those within 0.3 eV can differ, since a flatter band nearby can outweigh that state.", "These states are calculated without spin–orbit coupling, which would split Br 4p and I 5p.", "The remaining notes are on the crystal's structure and ground state.", "The gap of a halide in r²SCAN+rVV10 is typically 25 to 35% too narrow, by our tests.", "With spin–orbit coupling a gap in r²SCAN+rVV10 is usually too narrow, so it needn't be nearer the real one than the gap without."], "caution": "Some of these results are doubtful; see the notes after them.", "structure": {"cell": {"a": 8.033, "b": 4.616, "c": 12.138, "beta": 102.35}, "sites": [["K", "2e", 0.043, 0.25, 0.1621], ["K", "2e", 0.2335, 0.25, 0.5077], ["K", "2e", 0.5618, 0.25, 0.1654], ["I", "2e", 0.6493, 0.25, 0.6908], ["Br", "2e", 0.2358, 0.25, 0.9516], ["Cl", "2e", 0.87, 0.25, 0.3597]], "relaxed_in": "r²SCAN+rVV10", "starting_structure": "a calculated one from the Alexandria database"}, "values": {"filled_shells": {"K 3p": {"electrons_per_atom": 6.0, "centre_eV": -11.99, "lower_mark_eV": -12.2, "upper_mark_eV": -11.7}, "I 5p": {"electrons_per_atom": 5.7, "centre_eV": -0.54, "lower_mark_eV": -1.1, "upper_mark_eV": -0.3}, "Br 4p": {"electrons_per_atom": 5.8, "centre_eV": -1.05, "lower_mark_eV": -1.5, "upper_mark_eV": -0.7}, "Cl 3p": {"electrons_per_atom": 5.8, "centre_eV": -1.11, "lower_mark_eV": -1.5, "upper_mark_eV": -0.7}}, "shares_within_0.3_eV_of_the_valence_band_top_percent": {"I 5p": 95, "Cl 3p": 2, "Br 4p": 2, "the rest": 1}, "shares_within_0.3_eV_of_the_conduction_band_bottom_percent": {"I 5p": 1, "Br 4p": 1, "Cl 3p": 1, "the rest": 98}, "shares_of_the_highest_filled_state_percent": {"I 5p": 94, "Cl 3p": 3, "Br 4p": 3, "the rest": 1}, "shares_of_the_lowest_empty_state_percent": {"the rest": 100}}, "ground_state": {"method": "r²SCAN+rVV10", "program": "our DFT code", "energy_above_hull_meV_per_atom": 31, "magnetic_order": "none"}, "notes_on_the_results": {"notes": ["The highest energy at which K 3p holds most of the states is −11.62 eV, and the next band begins 0.95 eV above that.", "The rest of the states lies in shells that aren't named, such as most elements' outer s, or in no orbital, as between the atoms. At the conduction-band bottom it is so large that the named shells are a poor description. Most metals' empty p shells aren't projected on, so their neighbours' counts and shares take in part of that weight."]}, "run_times": {"this_property": ["Our DFT code, r²SCAN+rVV10 single point with density of states (12 atoms, 72 k-points, 420-point k-mesh for the density of states): 38 s on 16 vCPUs (Intel Xeon)."]}}